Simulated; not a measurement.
{"formula": "Rb3Ce2NdSe6", "space_group": "C2/m", "property": "magnetic ground state among collinear orders", "method": {"name": "r²SCAN+rVV10", "program": "our DFT code", "known_error": "On compounds of Ce, Yb and the actinides in our tests, it told rightly whether a magnet has a net moment or is an antiferromagnet in 29 of 41, and gave moments to 30 of 43 that have no magnetic order. Its competing phases and elements may have used any of our builds. Put on one zero, their energies agreed within 0.13 meV per atom in nine of ten, but about one magnetic run in fifty ended in another state."}, "notes": ["The moments are spins alone, and a site's is that within a sphere whose radius is about 0.4 of its atom's shortest bond.", "Nd is calculated as trivalent, with its 4f electrons held in the core, so their moment and levels are left out. Its PAW file is pslibrary's, regenerated with an added f projector that was set by agreement with VASP.", "r²SCAN leaves the 4f electron of trivalent Ce at the Fermi level, which can make an insulator a metal. A partly filled 4f shell has several states in r²SCAN, and a calculation can end in one that is up to 0.1 eV per atom above the lowest.", "The moment on Ce is the spin alone, without the orbital moment, which opposes the spin and is usually larger."], "caution": "Some of these results are doubtful; see the notes after them.", "structure": {"cell": {"a": 7.577, "b": 13.124, "c": 8.281, "beta": 107.76}, "sites": [["Rb", "2a", 0, 0, 0], ["Rb", "4g", 0, 0.3332, 0], ["Ce", "4h", 0, 0.1667, 0.5], ["Nd", "2d", 0, 0.5, 0.5], ["Se", "4i", 0.2359, 0, 0.7032], ["Se", "8j", 0.2336, 0.3341, 0.7032]], "relaxed_in": "r²SCAN+rVV10", "starting_structure": "a calculated one from the Alexandria database"}, "values": {"magnetic_order_without_the_4f_moments_of_Nd": "antiferromagnetic", "kind_of_order_is_decided_in_this_method": false, "net_moment_without_the_4f_moments_of_Nd_μB_per_formula_unit": 0.0, "site_moments_without_the_4f_moments_of_Nd_μB": {"Ce": [1.02, -1.02]}, "list_of_orders": [{"order": "spins opposed in all of the Ce–Ce pairs at 4.37 Å and all at 8.28 Å", "energy_meV_per_magnetic_atom": -0.5}, {"order": "the ground state's order (spins opposed in all of the Ce–Ce pairs at 4.37 Å and none at 8.28 Å)", "energy_meV_per_magnetic_atom": -0.5}, {"order": "spins opposed in 2/3 of the Ce–Ce pairs at 4.37 Å and all at 8.28 Å", "energy_meV_per_magnetic_atom": -0.1}, {"order": "spins opposed in 2/3 of the Ce–Ce pairs at 4.37 Å and none at 8.28 Å", "energy_meV_per_magnetic_atom": -0.1}, {"order": "parallel spins", "energy_meV_per_magnetic_atom": 0}]}, "ground_state": {"method": "r²SCAN+rVV10", "program": "our DFT code", "energy_above_hull_meV_per_atom": 0}, "notes_on_the_results": {"notes": ["By their coarse meshes of k-points, the list's energies can be several meV off.", "The magnetic order is undecided, since the lowest states are too close to rank with confidence. One of them has a net moment of 2.0 μB per formula unit, and the values are for another. Spins are opposed in all of the Ce–Ce pairs at 4.37 Å. The spins form alternating (010) layers, 2.2 to 4.4 Å apart.", "This is the lowest state found from 13 collinear starts. The list's distances and energies, per Ce, are from rougher runs with fewer k-points, on the structure relaxed from parallel spins. With the full k-points, and relaxed only where that promised a gain, this state lies 0.5 meV per Ce below parallel spins. Relaxing this order promised next to no gain, so its structure is the one to which the parallel start relaxed. The gap depends on the order: in r²SCAN+rVV10 and on the same k-points, another state, with a net moment of 2.0 μB per formula unit, has a gap that is 0.09 eV narrower. The list leaves out further states, from −0.1 up.", "Beside the open 4f shell of trivalent Ce, the gap in r²SCAN+rVV10 usually opens at the 4f levels, and one of this size was typically a third of HSE06's in our tests."]}}